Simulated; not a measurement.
{"formula": "Fe3Sn", "space_group": "P6_3/mmc", "property": "core-level shift in X-ray photoemission", "of": {"line": "Sn 3d", "reference": "white tin, in space group 141"}, "method": {"name": "r²SCAN without spin–orbit coupling, with a core electron lifted to the Fermi level on one atom in a supercell of 48 atoms, and the valence electrons relaxed (ΔSCF). Our own script subtracts the reference crystal's result", "program": "VASP 6.6.1", "known_error": "Our only tests on magnets were ten lines of Fe, Co, Ni, NiO, Co₃Sn₂S₂, CuBi₂O₄ and VN (to which r²SCAN gives moments), of which divalent Cu's lay 1.5 eV below the measured one, and the others from 0.7 below to 0.4 above, while in ionic oxides without moments most lines were about 1 eV too high."}, "notes": ["A positive shift is a higher binding energy than the reference's. The initial-state part is from the level's depth in the ground state, and the screening part is positive where the hole is screened less well than in the reference. Satellites, vibrations and surfaces are left out.", "The level's depth is from the crystal's own cell, and the screening part from two runs of the supercell with the same settings, with the hole and without. There the hole's atom is a species of its own, and the others may have softer PAW files.", "The reference was calculated at its measured structure.", "The remaining notes are on the crystal's structure and ground state.", "r²SCAN puts the magnetic metals Cr, Fe and Co too low in energy beside many of their compounds, so one that has been made can seem unstable, most of all where that element is among its competing phases. r²SCAN puts grey tin, the reference for Sn, about 0.1 eV per atom too far below white tin, the metal (against the real difference in Mehl et al., arXiv:2010.07168). So a metal's formation energy can be about 0.1 eV too high for each Sn atom, as our fit to measured intermetallics also finds, with a wide scatter. That changes its energy above the hull only where elemental Sn is a competing phase.", "r²SCAN can give a metal moments that are too large, or that the real one lacks, and can choose the wrong order."], "structure": {"cell": {"a": 5.484, "c": 4.351}, "sites": [["Fe", "6h", 0.8494, 0.6988, 0.25], ["Sn", "2c", "1/3", "2/3", 0.25]], "relaxed_in": "r²SCAN", "starting_structure": "a measured one from the Crystallography Open Database"}, "values": {"binding_energy_from_the_fermi_level_eV": 484.92, "binding_energy_shift_eV": 0.02, "initial_state_part_eV": -0.12, "screening_part_eV": 0.14, "counted_from": "the Fermi level", "reference_counted_from": "the Fermi level"}, "ground_state": {"method": "r²SCAN", "program": "our DFT code", "energy_above_hull_meV_per_atom": 64, "magnetic_order": "ferromagnetic"}, "notes_on_the_results": {"notes": ["The spins were started in the crystal's ferromagnetic order. The reference, white tin, is calculated with no moments allowed, so any shift includes what the moments themselves do."]}, "run_times": {"this_property": ["VASP, r²SCAN ground state with its core levels, 2 runs: 51 s (2 atoms, 4,320 k-points) and 5.0 min (8 atoms, 972 k-points, spin-polarised) on 16 vCPUs (AMD EPYC).", "VASP, r²SCAN ΔSCF core-level binding energy from a ground state and a core-hole run, 2 runs: 2.8 min (32 atoms, 3×3×3 k-mesh) and 25 min (48 atoms, 4×4×4 k-mesh, spin-polarised) on 16 vCPUs (AMD EPYC).", "Together these used 9.1 vCPU-hours.", "Its runs, timed or not, include those on its reference."]}}